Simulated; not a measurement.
{"formula": "Hf3Mn8Al", "space_group": "Cm", "property": "Bader charges", "method": {"name": "r²SCAN, with Bader's analysis of the density", "program": "our DFT code", "known_error": "In our tests on over 100 crystals, our DFT code's and VASP's mean charges of an element differed by 0.01 e in the median, and by about 0.3 e at most, in perchlorates, where our DFT code's match a calculation with all the electrons."}, "notes": ["Sites are numbered by element in the order of the structure's list, and are given only where an element's atoms differ by 0.05 e or more.", "A Bader charge is not an oxidation state: in a salt it's usually smaller, and in an alloy it also counts how the atoms share the space.", "Our own script averages the atoms' charges, and gives any maximum of the density on a bond between two like atoms of a non-metal or metalloid to those atoms.", "Electrons between the atoms, as in an electride, count as an atom's unless the density has a maximum there.", "The values leave out spin–orbit coupling.", "The remaining notes are on the crystal's structure and ground state.", "A non-collinear magnetic order, of which none was calculated, may be lower.", "r²SCAN can give a metal moments that are too large, or that the real one lacks, and can choose the wrong order.", "r²SCAN's large moments on Mn made several metals' volumes over 5% too large in our tests."], "caution": "The crystal's structure or ground state is in some doubt; see the notes after the results.", "structure": {"cell": {"a": 8.606, "b": 5.183, "c": 8.718, "beta": 108.18}, "sites": [["Hf", "2a", 0, 0, 0], ["Hf", "2a", 0.1228, 0, 0.3744], ["Hf", "2a", 0.5019, 0, 0.5053], ["Mn", "2a", 0.0424, 0, 0.6849], ["Mn", "2a", 0.3127, 0, 0.9334], ["Mn", "2a", 0.5477, 0, 0.1837], ["Mn", "2a", 0.8056, 0, 0.435], ["Mn", "4b", 0.2967, 0.25, 0.6937], ["Mn", "4b", 0.2999, 0.2511, 0.1881], ["Al", "2a", 0.6304, 0, 0.8858]], "relaxed_in": "r²SCAN", "starting_structure": "a calculated one from the Alexandria database"}, "values": {"mean_charges_e": {"Hf": 1.2, "Mn": -0.49, "Al": 0.35}, "charges_of_unlike_sites_e": {"Mn1": -0.48, "Mn2": -0.4, "Mn3": -0.55, "Mn4": -0.51, "Mn5": -0.46, "Mn6": -0.54}, "mean_basin_volumes_Å3": {"Hf": 15.5, "Mn": 15.4, "Al": 14.9}}, "ground_state": {"method": "r²SCAN", "program": "our DFT code", "energy_above_hull_meV_per_atom": 66, "magnetic_order": "ferrimagnetic"}, "notes_on_the_results": {"notes": ["The remaining notes are on the crystal's structure and ground state.", "The crystal's relaxation began in space group R3m with 12 atoms in the primitive cell, and didn't keep that symmetry.", "Another structure of this formula, one built by analogy with a form of Zr₃Mn₈Al, in space group P3m1, lies 30 meV per atom below the crystal."]}, "run_times": {"this_property": ["Our DFT code, r²SCAN single point with Bader charges (12 atoms, 578 k-points, spin-polarised): 4.6 min on 16 vCPUs (Intel Xeon)."]}}